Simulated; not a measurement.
{"material": "amorphous Al₈₀B₂₀ oxynitride with 13% N", "family": "silicate glasses and oxynitrides", "design": {"base": "Al", "second": "B", "second_percent": 20, "third": null, "third_percent": 0, "fourth": null, "fourth_percent": 0, "nitrogen": 13}, "nominal_atomic_percent": {"Al": 33.22, "B": 8.3, "N": 7.6, "O": 50.88}, "method": "One cell of this glass, which learned potentials quenched from the melt and DFT then relaxed. One cell's values scatter about the glass's. Springs kept the hot anions from pairing. So fast a quench leaves more disorder than a real glass has, and the composition may really crystallise or unmix. VASP then calculated the cells in r²SCAN+rVV10 at one k-point, without spin. A cell counts as relaxed if no force is over 0.15 eV/Å. A learned potential proposes how the ions follow a strain or a field, and directions in which it slides are pinned. That can leave one cell's modulus a fifth too high. The moduli are Voigt's averages, an upper bound. Neighbours are counted within 1.32 times the cation's usual distance to its three nearest anions, and their means are over the cations. The mean bond length averages each kind of bond's median. The formation energy is from the elements' crystals and molecules, whose runs had their own cutoff and k-meshes, with no correction. The electrons' responses are plain r²SCAN's. The spectrum is of independent electrons on a finer mesh, with the empty bands raised by HSE06's shift. Tauc's line is fitted where α is 30,000 to 200,000 per cm, and no gap is given where it ends well below the cells' lowest transitions. The index is at 633 nm, from ε∞ in a finite field, with that spectrum's dispersion.", "check_against_measurements": {"summary": "Against measurements on dense films and bulk glasses of oxides and oxynitrides, this method's mean error, and its root-mean-square error in a change, were: density 1% low and 5% (45 cases); Young's modulus 18% low and 21% (29 cases); index 1% high and 3% (34 cases); dielectric constant κ 3% low and 37% (76 cases); Tauc gap 13% low and 23% (31 cases, and 1 with no value). Over amorphous materials of all sorts, they were 1% high and 2% for 50 bond lengths, and 1% high and 13% for 53 coordination numbers. No formation energy or thermal conductivity was compared.", "properties": {"density": {"bar": "met", "least_change_taken_as_resolved": "12%"}, "Young's modulus": {"bar": "missed, with an error in a change of 21% (23% among films), against a bar of 11% and 64% for predicting no change", "least_change_taken_as_resolved": "26%"}, "refractive index": {"bar": "missed, with an error in a change of 4.1% among films, against a bar of 3.5% and 19% for predicting no change", "least_change_taken_as_resolved": "7%"}, "dielectric constant κ": {"bar": "missed, with an error in a change of 37% (45% among films), against a bar of 15% and 90% for predicting no change", "least_change_taken_as_resolved": "57%"}, "Tauc gap": {"bar": "missed, with an error in a change of 23%, against a bar of 9% and 39% for predicting no change", "least_change_taken_as_resolved": "26%"}, "mean bond length": {"bar": "missed, with an error in a change of 2.7% among films, against a bar of 2% and 22% for predicting no change", "least_change_taken_as_resolved": "4%"}, "mean coordination number": {"bar": "missed, with an error in a change of 13% (15% among films), against a bar of 10% and 69% for predicting no change", "least_change_taken_as_resolved": "17%"}}}, "atoms_in_the_cell": {"Al": 33, "B": 9, "N": 8, "O": 51}, "density_g_per_cm3": 3.023, "youngs_modulus_gpa": 159.965, "mean_coordination": 4.238, "mean_bond_length_angstrom": 1.757, "formation_energy_ev_per_atom": -2.815, "bulk_modulus_gpa": 107.454, "shear_modulus_gpa": 63.889, "failures": [], "structure_from_the_learned_potential": {"cubic_cell_side_angstrom": 10.172, "positions_angstrom": {"Al": [[10.046, 5.592, 0.153], [6.659, 7.658, 6.373], [7.005, 3.213, 9.207], [5.583, 8.053, 3.189], [0.711, 9.56, 4.941], [7.438, 10.122, 8.824], [6.276, 0.707, 4.294], [1.223, 2.609, 9.912], [4.101, 5.569, 6.763], [3.006, 3.047, 4.765], [5.395, 0.051, 0.912], [6.815, 3.478, 2.375], [1.205, 1.932, 3.092], [8.724, 1.567, 4.217], [7.951, 2.018, 7.014], [3.002, 10.147, 6.087], [1.304, 9.475, 0.237], [4.966, 5.811, 9.441], [1.216, 6.139, 5.842], [7.911, 6.675, 2.045], [9.841, 4.082, 8.022], [3.121, 10.025, 3.017], [4.365, 2.49, 2.537], [8.084, 9.422, 1.916], [4.248, 2.944, 9.912], [2.84, 7.336, 4.23], [4.289, 5.214, 2.482], [2.022, 7.125, 8.786], [0.502, 0.997, 7.848], [7.376, 5.136, 6.736], [1.02, 4.998, 3.084], [9.507, 7.368, 7.838], [9.28, 3.301, 1.423]], "B": [[7.678, 5.316, 4.13], [5.254, 9.749, 6.742], [7.632, 7.249, 9.623], [9.147, 7.489, 4.174], [2.644, 5.16, 0.673], [3.483, 2.632, 7.161], [3.934, 9.184, 8.814], [9.331, 8.268, 10.105], [0.257, 3.525, 5.377]], "N": [[8.268, 8.406, 8.978], [2.519, 9.115, 4.544], [2.976, 1.654, 3.369], [7.024, 5.308, 2.852], [1.161, 3.514, 4.237], [4.043, 9.457, 7.414], [8.025, 3.763, 7.759], [8.687, 6.87, 0.412]], "O": [[3.046, 1.803, 6.117], [9.966, 3.787, 9.924], [2.45, 4.99, 2.095], [7.599, 3.278, 0.707], [8.131, 6.784, 6.83], [0.35, 4.627, 6.258], [9.829, 5.765, 8.542], [5.781, 6.053, 6.765], [8.518, 2.83, 2.978], [0.623, 2.313, 1.494], [3.963, 5.827, 0.687], [8.946, 7.91, 2.906], [7.14, 0.135, 0.564], [5.091, 3.828, 1.586], [8.799, 6.162, 4.426], [3.01, 6.341, 5.685], [7.742, 0.186, 3.372], [1.252, 6.458, 4.059], [9.57, 9.324, 0.859], [3.723, 2.209, 8.379], [2.136, 9.55, 1.718], [6.722, 1.603, 8.441], [4.099, 4.036, 3.838], [4.973, 9.342, 9.658], [5.438, 4.092, 9.168], [3.607, 3.891, 6.553], [5.926, 2.09, 3.238], [1.196, 0.818, 9.494], [4.901, 9.677, 2.668], [6.748, 8.055, 1.895], [4.208, 6.915, 3.19], [9.885, 4.995, 1.915], [6.491, 9.27, 7.19], [0.449, 8.11, 9.419], [2.663, 3.737, 0.054], [2.726, 8.681, 9.306], [9.551, 2.54, 5.666], [5.051, 0.17, 5.495], [7.404, 1.432, 5.46], [0.855, 2.735, 8.034], [9.715, 8.272, 5.136], [1.647, 5.972, 0.016], [1.195, 0.04, 6.543], [6.447, 6.674, 9.437], [7.326, 4.496, 5.134], [6.311, 8.015, 4.738], [3.6, 6.218, 8.325], [8.934, 0.738, 7.868], [4.474, 1.57, 0.872], [1.055, 7.249, 7.178], [0.158, 0.733, 3.912]]}}, "structure_relaxed_by_dft": {"cubic_cell_side_angstrom": 10.172, "positions_angstrom": {"Al": [[10.047, 5.596, 0.162], [6.665, 7.66, 6.376], [7.005, 3.214, 9.196], [5.578, 8.053, 3.187], [0.717, 9.555, 4.943], [7.435, 10.119, 8.823], [6.271, 0.709, 4.296], [1.229, 2.61, 9.909], [4.101, 5.578, 6.765], [3.004, 3.05, 4.766], [5.396, 0.047, 0.909], [6.809, 3.468, 2.361], [1.201, 1.924, 3.093], [8.717, 1.564, 4.216], [7.969, 2.021, 7.008], [3.022, 10.153, 6.069], [1.302, 9.473, 0.229], [4.97, 5.819, 9.439], [1.218, 6.141, 5.845], [7.905, 6.673, 2.051], [9.845, 4.094, 8.028], [3.117, 10.02, 3.006], [4.36, 2.487, 2.546], [8.088, 9.422, 1.921], [4.254, 2.95, 9.931], [2.841, 7.333, 4.221], [4.3, 5.21, 2.479], [2.021, 7.128, 8.791], [0.514, 0.999, 7.844], [7.378, 5.136, 6.729], [1.019, 4.998, 3.088], [9.511, 7.373, 7.835], [9.282, 3.298, 1.42]], "B": [[7.649, 5.307, 4.115], [5.254, 9.749, 6.743], [7.635, 7.251, 9.626], [9.147, 7.485, 4.171], [2.646, 5.166, 0.68], [3.479, 2.637, 7.169], [3.937, 9.18, 8.811], [9.329, 8.273, 10.103], [0.254, 3.521, 5.382]], "N": [[8.275, 8.41, 8.973], [2.521, 9.113, 4.539], [2.971, 1.648, 3.376], [7.0, 5.302, 2.836], [1.152, 3.509, 4.238], [4.042, 9.456, 7.41], [8.03, 3.766, 7.755], [8.687, 6.867, 0.422]], "O": [[3.049, 1.806, 6.116], [9.971, 3.791, 9.925], [2.452, 4.989, 2.105], [7.605, 3.28, 0.696], [8.136, 6.781, 6.833], [0.354, 4.628, 6.268], [9.83, 5.771, 8.553], [5.784, 6.056, 6.77], [8.514, 2.824, 2.972], [0.624, 2.306, 1.492], [3.974, 5.83, 0.693], [8.945, 7.914, 2.903], [7.143, 0.129, 0.564], [5.077, 3.808, 1.571], [8.784, 6.156, 4.409], [3.013, 6.342, 5.678], [7.739, 0.185, 3.378], [1.25, 6.456, 4.06], [9.571, 9.335, 0.863], [3.727, 2.22, 8.392], [2.123, 9.544, 1.718], [6.73, 1.604, 8.439], [4.104, 4.022, 3.83], [4.979, 9.339, 9.656], [5.441, 4.099, 9.169], [3.594, 3.902, 6.558], [5.927, 2.089, 3.234], [1.202, 0.821, 9.491], [4.895, 9.675, 2.661], [6.749, 8.055, 1.9], [4.209, 6.911, 3.185], [9.887, 4.99, 1.917], [6.498, 9.271, 7.19], [0.454, 8.118, 9.418], [2.662, 3.743, 0.057], [2.732, 8.678, 9.312], [9.537, 2.538, 5.671], [5.041, 0.174, 5.49], [7.4, 1.429, 5.465], [0.858, 2.742, 8.033], [9.718, 8.268, 5.138], [1.647, 5.983, 0.027], [1.205, 0.042, 6.539], [6.447, 6.678, 9.446], [7.307, 4.493, 5.13], [6.302, 8.012, 4.74], [3.595, 6.221, 8.329], [8.944, 0.744, 7.868], [4.467, 1.558, 0.876], [1.06, 7.247, 7.181], [0.155, 0.734, 3.921]]}}, "run_times": ["melt and quench on the learned potential PET-MAD-S 1.6 (with VASP's single points, to correct its pressure), 6 runs (99 to 101 atoms): 6,334 to 6,759 s each on 4 vCPUs (AMD EPYC).", "r²SCAN+rVV10 relaxation in VASP, 6 runs (99 to 101 atoms): 182 to 498 s each on 16 vCPUs (AMD EPYC, Intel Xeon).", "r²SCAN response to a field in VASP, 4 runs (99 to 101 atoms): 392 to 1,128 s each on 16 vCPUs (AMD EPYC, Intel Xeon).", "r²SCAN+rVV10 force constants in VASP, 4 runs (99 to 101 atoms): 456 to 737 s each on 16 vCPUs (AMD EPYC).", "r²SCAN+rVV10 elastic constants in VASP, 6 runs (99 to 101 atoms): 536 to 872 s each on 16 vCPUs (AMD EPYC, Intel Xeon).", "HSE06 levels in VASP, 4 runs (99 to 101 atoms): 112 to 227 s each on 16 vCPUs (AMD EPYC).", "r²SCAN optical spectrum in VASP, 4 runs (99 to 101 atoms): 322 to 977 s each on 16 vCPUs (AMD EPYC, Intel Xeon)."]}